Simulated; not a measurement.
{"formula": "CaCuN", "space_group": "P4_2/mmc", "property": "point defect", "of": {"defect": "O on N's site"}, "method": {"name": "r²SCAN supercell at one k-point, searched from several starting structures in PBEsol, corrected for its size, and set against HSE06's band edges", "program": "VASP 6.6.1, with our DFT code for the band edges and the permittivity, and pydefect 0.10.1 for the correction"}, "notes": ["Charges from +1 to −1 were calculated, in a supercell of 48 atoms whose images lie 10.0 Å apart. There, at one mean-value k-point, away from Γ, VASP relaxed nine defect structures with PBEsol, and then, with r²SCAN, the best at each charge that the defect held. A relaxation stops, often at its first step in the second functional, once it is predicted to gain under 4 meV more in the first or 8 meV in the second, and that gain is counted. One that runs out of steps may have up to 50 meV left. The size correction (after Kumagai and Oba) uses a static permittivity of 12.2 to 17.6 by axis, from our DFT code's perturbation theory with r²SCAN. That functional gives this crystal a direct gap of only 0.51 eV, so the permittivity is a rough one, from a coarse k-mesh that avoids the points of high symmetry.", "N₂ and O₂ are taken as no richer than at 1000 K and 1 bar, and all else is at 0 K.", "Only the nearest neighbours are listed, so longer bonds may be left out."], "caution": "Some of these results are doubtful; see the notes after them.", "values": {"host_band_gap_eV": 1.38, "stable_charges": [1, 0], "further_charges_may_be_stable": true, "transition_levels": [{"charges": "+1/0", "above_valence_band_eV": 1.37, "below_conduction_band_eV": 0.01, "kind": "shallow donor"}], "formation_energy_with_fermi_level_at_valence_band_top_eV": {"+1": 0.8, "0": 2.17}, "formation_energy_with_fermi_level_in_mid_gap_eV": 1.49, "growth_for_these_energies": {"favours_the_defect": "most", "chemical_potentials_from_elements_at_0_K_eV": {"O": -5.56, "N": -1.09}, "in_equilibrium_with": ["elemental Cu", "solid CaO from the Materials Project"]}}, "structure": {"cell": {"a": 3.667, "c": 6.755}, "sites": [["Ca", "2e", 0, 0, 0.25], ["Cu", "2b", 0.5, 0.5, 0], ["N", "2c", 0, 0.5, 0]], "relaxed_in": "r²SCAN", "starting_structure": "a calculated one from the Alexandria database"}, "ground_state": {"method": "r²SCAN", "program": "our DFT code", "energy_above_hull_meV_per_atom": 0, "magnetic_order": "none"}, "notes_on_the_results": {"notes": ["Aligned by the mean electrostatic potential, HSE06's valence-band top lies 0.73 eV below r²SCAN's, and its conduction-band bottom 0.15 eV above r²SCAN's, whose gap is 0.50 eV with the supercell's settings. Unless it is said below, a deep level stays put while those edges move, so its depth changes by that edge's shift.", "The level (+1/0) is shallow: no deeper state of its electron was found by a search that began in PBEsol, and a hydrogen-like model with a calculated band mass of 0.25 free-electron masses binds it by roughly 0.014 eV.", "At a charge of +1, it has 2 Cu at 1.87 Å and 4 Ca at 2.51 Å, where N had 2 Cu at 1.83 Å and 4 Ca at 2.49 Å.", "At a charge of −1 the extra electrons spread widely from each of the search's usual starting structures that settled in PBEsol, whose conduction band lies too low. So three distorted starting structures were relaxed again at a k-point where that band lies 0.10 eV higher. None gave a settled structure with those electrons localised in the gap. A DX centre isn't ruled out.", "The remaining notes are on the crystal's structure and ground state.", "In r²SCAN, a gap as narrow as this crystal's is often half the real one, or less."], "on_the_method": {"known_error": "Twenty donors' levels were 0.15 eV from measured ones on average, but the seven deeper than 0.1 eV were 0.4 off and the worst 1.4; formation energies were 0.5 eV off for Schottky and Frenkel pairs, nearly all in halides, and a like calculation of neutral oxygen vacancies was 0.8 eV off."}}, "run_times": {"this_property": ["Our DFT code, r²SCAN single point (6 atoms, 100 k-points): 5 s on 4 vCPUs (Intel Xeon).", "Our DFT code, HSE06 single point with band energies (6 atoms, 216 k-points, bands at 2 k-points): 54 s on 16 vCPUs (Intel Xeon).", "Our DFT code, r²SCAN single point with band energies (6 atoms, 216 k-points, bands at 4 k-points): 5 s on 4 vCPUs (Intel Xeon).", "Our DFT code, r²SCAN DFPT permittivity and Born charges with their ground state (6 atoms, 108 k-points): 2.1 min on 4 vCPUs (Intel Xeon).", "Our DFT code, r²SCAN DFPT Γ-point phonons with their ground state (6 atoms, 108 k-points): 4.4 min on 4 vCPUs (Intel Xeon).", "pydefect, finite-size charge corrections, 8 runs: 2 to 3 s each on 4 vCPUs (AMD EPYC), summing to 21 s.", "Its runs, timed or not, include those on the perfect crystal, and any on an element, but not those behind its hull of competing phases."]}}